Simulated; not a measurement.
{"formula": "CrSi2", "space_group": "P6_222", "property": "point defect", "of": {"defect": "interstitial H"}, "method": {"name": "HSE06 supercell at one k-point, with the atoms held where r²SCAN left them after a search in PBEsol, and corrected for its size", "program": "VASP 6.6.1, with our DFT code for the band gap and the permittivities, and pydefect 0.10.1 for the correction", "known_error": "This sort of defect wasn't checked systematically, but donors' levels deeper than 0.1 eV were 0.3 eV from measured ones on average, and anion vacancies' 0.5 eV."}, "notes": ["Charges from +1 to −1 were calculated, in a supercell of 72 atoms whose images lie 9.9 Å apart. There, at one mean-value k-point, away from Γ, VASP relaxed 13 defect structures with PBEsol, and then, with r²SCAN, the best at each charge that the defect held. A relaxation stops, often at its first step in the second functional, once it is predicted to gain under 4 meV more in the first or 8 meV in the second, and that gain is counted. One that runs out of steps may have up to 50 meV left. The size correction (after Kumagai and Oba) uses a static permittivity of 49 to 56 by axis.", "Only the nearest neighbours are listed, so longer bonds may be left out.", "The remaining notes are on the crystal's structure and ground state.", "A real form can lie above another if it is made at high pressure or temperature. DFT can also misrank two forms, as r²SCAN puts rutile above anatase, and hcp Co above bcc.", "r²SCAN puts the magnetic metals Cr, Fe and Co too low in energy beside many of their compounds, so one that has been made can seem unstable, most of all where that element is among its competing phases.", "In an intermetallic compound, boride, carbide or silicide of a transition metal, the gap in r²SCAN can be too wide as well as too narrow."], "caution": "The crystal's structure or ground state is in some doubt; see the notes after the results.", "values": {"host_band_gap_eV": 1.38, "stable_charges": [1, 0], "transition_levels": [{"charges": "+1/0", "above_valence_band_eV": 0.88, "below_conduction_band_eV": 0.49}]}, "structure": {"cell": {"a": 4.365, "c": 6.314}, "sites": [["Cr", "3c", 0.5, 0, 0], ["Si", "6i", 0.1662, 0.3324, 0]], "relaxed_in": "r²SCAN", "starting_structure": "a measured one from the Crystallography Open Database"}, "ground_state": {"method": "r²SCAN", "program": "our DFT code", "energy_above_hull_meV_per_atom": 21, "magnetic_order": "none"}, "notes_on_the_results": {"notes": ["VASP then ran HSE06 on two of the defect's structures and on the perfect cell, with the atoms held. Those are the states that were stable in r²SCAN or might become so, and the hybrid hasn't tested any other charge. The valence-band top is the perfect cell's highest level, moved by r²SCAN's step from its k-point to the true top, and the gap of 1.4 eV is HSE06's by our DFT code.", "As the Fermi level rises through the gap, the defect's charge goes from +1 to 0. (+1/0) lies 0.88 eV above the valence-band top and 0.49 eV below the conduction-band bottom. No negative state was found to be stable in the gap.", "Counting from the valence-band top, the study from r²SCAN's energies, in the same gap, has (+1/0) at 0.94 eV.", "At a charge of +1, it has 2 Cr at 1.69 Å and 2 Si at 1.75 Å. At a charge of 0, with one unpaired electron and 50% of the atoms' spin on two Cr, it has 2 Cr at 1.70 Å and 2 Si at 1.75 Å.", "The remaining notes are on the crystal's structure and ground state.", "The crystal lies 21 meV per atom above another structure of this formula, one from the Materials Project in space group I4/mmm."]}, "run_times": {"this_property": ["Our DFT code, r²SCAN single point (9 atoms, 108 k-points): 5 s on 4 vCPUs (AMD EPYC).", "Our DFT code, HSE06 single point with band energies (9 atoms, 180 k-points, bands at 2 k-points): 39 s on 16 vCPUs (AMD EPYC).", "Our DFT code, r²SCAN single point with band energies (9 atoms, 245 k-points, bands at 4 k-points): 5 s on 4 vCPUs (AMD EPYC).", "Our DFT code, r²SCAN DFPT Γ-point phonons, permittivity and Born charges with their ground state (9 atoms, 486 k-points, 486-point k-mesh for the density and further k-points of its own for the field's response): 30 s on 16 vCPUs (AMD EPYC).", "pydefect, finite-size charge corrections, 14 runs: 2 to 3 s each on 4 vCPUs (AMD EPYC), summing to 29 s.", "Its runs, timed or not, include those on the perfect crystal, and the semilocal search for the defect's structures."]}}